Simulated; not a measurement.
{"formula": "Cu2ZnSnSe3S", "space_group": "P1", "property": "point defect", "of": {"defect": "Sn vacancy"}, "method": {"name": "HSE06 supercell at one k-point, with the atoms held where r²SCAN left them after a search in PBEsol, and corrected for its size", "program": "VASP 6.6.1, with our DFT code for the band gap and the permittivities, and pydefect 0.10.1 for the correction"}, "notes": ["Charges from +2 to −4 were calculated, in a supercell of 48 atoms whose images lie 10.5 Å apart. There, at one mean-value k-point, away from Γ, VASP relaxed 46 defect structures with PBEsol, and then, with r²SCAN, the best at each charge that the defect held. A relaxation stops, often at its first step in the second functional, once it is predicted to gain under 4 meV more in the first or 8 meV in the second, and that gain is counted. One that runs out of steps may have up to 50 meV left. The size correction (after Kumagai and Oba) uses a static permittivity of 12.4 to 13.3 by axis, from our DFT code's perturbation theory with r²SCAN. That functional gives this crystal a direct gap of only 0.19 eV, so the permittivity is a rough one, from a coarse k-mesh that avoids the points of high symmetry.", "The remaining notes are on the crystal's structure and ground state.", "r²SCAN puts Cu's and Ag's filled d levels too high, so such a compound's gap is typically 0.6 to 1.1 eV too narrow, and can close."], "caution": "Some of these results are doubtful; see the notes after them.", "values": {"host_band_gap_eV": 0.91, "stable_charges": null, "transition_levels": [{"charges": "+2/+1", "above_valence_band_eV": 0.07, "below_conduction_band_eV": 0.84}, {"charges": "+1/-1", "above_valence_band_eV": null, "below_conduction_band_eV": null}, {"charges": "-1/-2", "above_valence_band_eV": null, "below_conduction_band_eV": null}]}, "structure": {"cell": {"a": 5.625, "b": 5.627, "c": 6.872, "alpha": 114.05, "beta": 113.9, "gamma": 90.16}, "sites": [["Cu", "1a", 0, 0, 0], ["Cu", "1a", 0.2953, 0.7635, 0.5282], ["Zn", "1a", 0.5277, 0.4827, 0.0084], ["Sn", "1a", 0.7702, 0.2402, 0.5157], ["Se", "1a", 0.1623, 0.6411, 0.7755], ["Se", "1a", 0.3739, 0.373, 0.2542], ["Se", "1a", 0.9134, 0.8537, 0.2547], ["S", "1a", 0.6448, 0.1129, 0.7714]], "relaxed_in": "r²SCAN", "starting_structure": "a calculated one from the Materials Project"}, "ground_state": {"method": "r²SCAN", "program": "our DFT code", "energy_above_hull_meV_per_atom": 16, "magnetic_order": "none"}, "notes_on_the_results": {"notes": ["VASP then ran HSE06 on seven of the defect's structures and on the perfect cell, with the atoms held. Those are the states that were stable in r²SCAN or might become so, and the hybrid hasn't tested any other charge. The valence-band top is the perfect cell's highest level, moved by r²SCAN's step from its k-point to the true top, and the gap of 0.9 eV is HSE06's by our DFT code. These values leave out spin–orbit coupling, which narrows the ground state's gap by 0.02 eV.", "At a charge of 0 it was run only without spin, between two states that have spin. So a lower state there may have been missed, and the level that skips it isn't settled.", "A carrier is widely spread in the hybrid. In so small a cell its exchange with itself and the size correction then make its level too deep, so that isn't settled.", "As the Fermi level rises through the gap, the defect's charge seems to go from +2 to +1, then −1, then −2. (+2/+1) lies 0.07 eV above the valence-band top and 0.84 eV below the conduction-band bottom. (+1/−1) isn't settled, and came out 0.48 eV above the valence-band top and 0.43 eV below the conduction-band bottom. It takes more than one electron at once, but there the charge 0 lies 0.03 eV higher, so near that a negative U isn't shown. (−1/−2) isn't settled, and came out 0.80 eV above the valence-band top and 0.11 eV below the conduction-band bottom.", "Counting from the valence-band top, the study from r²SCAN's energies, in the same gap, has (+2/+1) at 0.20 eV; (+1/−2) at 0.59 eV.", "At a charge of −2, its nearest S (at first 2.48 Å away) moves about 0.05 Å inwards, and its 3 nearest Se (at first 2.57 Å away) move by 0.2 to 0.7 Å inwards, and two Se have formed a bond of 2.52 Å. At a charge of −1, with one unpaired electron and 55% of the atoms' spin on one S and two Cu, its nearest S (at first 2.48 Å away) moves about 0.05 Å outwards, and its 3 nearest Se (at first 2.57 Å away) move by 0.3 to 0.7 Å inwards, and two Se have formed a bond of 2.52 Å. At a charge of +1, with one unpaired electron and 71% of the atoms' spin on one S and three Se, one Se atom nearby moves 2.7 Å, into the empty site, and then has 2 Se at 2.52 Å and 1 S at 2.55 Å. At a charge of +2, one Se atom nearby moves 2.5 Å, into the empty site, and then has 1 S at 2.40 Å and 2 Se at 2.48 to 2.52 Å.", "At a charge of −1 a carrier has a wide orbital, which in so small a cell gains up to 0.12 eV too much by exchange with itself, so it may be bound that much less.", "At a charge of −2 or above, the vacancy's holes can bond the anions around it in many ways. So further starting structures brought those anions together, or moved one towards the empty site. The most promising new structures, if any, were also relaxed in r²SCAN, and count where it finds them clearly lower. A still lower one isn't ruled out. That near the valence-band top, and at so high a charge, (+2/+1) may not lie in the gap at all, given the error of the correction for the cell's size. That near the conduction-band bottom, and at so high a charge, (−1/−2) may not lie in the gap at all, given the error of the correction for the cell's size. Not every starting structure settled in the search for a distortion that traps an electron at a charge of +2, so a lower state at a charge of +1 may have been missed.", "At a charge of +1 and +2 it has in effect become Se on Sn's site beside a vacancy of Se. No barrier to that change was calculated, so a plain vacancy may persist, with other levels. Only the nearest neighbours are listed, so longer bonds may be left out."], "on_the_method": {"known_error": "This sort of defect wasn't checked systematically, but donors' levels deeper than 0.1 eV were 0.3 eV from measured ones on average, and anion vacancies' 0.5 eV."}}, "run_times": {"this_property": ["Our DFT code, r²SCAN single point (8 atoms, 4×4×4 k-mesh): 30 s on 4 vCPUs (Intel Xeon Platinum 8124M).", "Our DFT code, HSE06 single point with band energies, 2 runs (8 atoms, 100 k-points): 83 s (bands at 2 k-points) and 3.5 min (bands at 7 k-points) on 16 vCPUs.", "Our DFT code, HSE06 single point (8 atoms, 100 k-points): 2.8 min on 16 vCPUs (AMD EPYC).", "Our DFT code, r²SCAN single point with band energies (8 atoms, 5×5×5 k-mesh, bands at 4 k-points): 17 s on 4 vCPUs (Intel Xeon 6975P-C).", "Our DFT code, r²SCAN DFPT permittivity and Born charges with their ground state (8 atoms, 4×4×4 k-mesh): 10 min on 4 vCPUs (AMD EPYC 9R45).", "Our DFT code, r²SCAN DFPT Γ-point phonons with their ground state (8 atoms, 4×4×4 k-mesh): 4.3 min on 4 vCPUs (Intel Xeon 6975P-C).", "pydefect, finite-size charge corrections, 54 runs: 2 to 5 s each on 4 vCPUs, summing to 2.6 min.", "Its runs, timed or not, include those on the perfect crystal, and the semilocal search for the defect's structures."]}}